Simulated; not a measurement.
{"formula": "Na4CoO3", "space_group": "Cc", "property": "magnetic ordering temperature, exchange couplings and magnons", "method": {"name": "r²SCAN+U (U = 2.3 eV on Co) fit to collinear orders' energies, with a classical Monte Carlo", "program": "The DFT code and UppASD 6.0.2", "known_error": "On oxides and fluorides with a U it was mostly too low, and came within a quarter of the measured ordering temperature for 7 of 9 in our first test but only 1 of 11 in a second, where it gave 0.1 to 2 times the measured one, and it was far too high for a ferromagnetic iodide."}, "notes": ["The couplings are from the energies of collinear orders, with the relaxed crystal held. 15 runs were made, in cells of up to 32 atoms. The k-meshes have 24 to 48 points.", "The magnons are from linear spin-wave theory without anisotropy.", "The Curie–Weiss temperature is much rougher than an ordering temperature, and can have the wrong sign where couplings compete.", "A coupling's neighbours are the number of such pairs that an atom of its first site has, on average.", "With the same couplings, quantum spins S would have mean-field and Curie–Weiss temperatures (S + 1)/S times as large as these classical ones.", "With a U the couplings and magnons may still be too strong. Classical spins order too low, which can hide that in the temperature.", "The remaining notes are on the crystal's structure and ground state.", "In our tests on oxides, the gap in r²SCAN with a U missed measured ones by 0.5 eV on average, and was about as often too wide as too narrow.", "r²SCAN+U can choose the wrong magnetic order, or give one to a crystal that really has none."], "structure": {"cell": {"a": 10.946, "b": 5.721, "c": 8.092, "beta": 113.69}, "sites": [["Na", "4a", 0, 0.1555, 0], ["Na", "4a", 0.0966, 0.3417, 0.6856], ["Na", "4a", 0.1968, 0.2122, 0.4044], ["Na", "4a", 0.2729, 0.3355, 0.0889], ["Co", "4a", 0.3693, 0.1459, 0.8056], ["O", "4a", 0.0333, 0.4917, 0.395], ["O", "4a", 0.2014, 0.0051, 0.6629], ["O", "4a", 0.3193, 0.4488, 0.8476]], "relaxed_in": "r²SCAN+U (U = 2.3 eV on Co)", "starting_structure": "a measured one from the Crystallography Open Database"}, "values": {"neel_temperature_K": 5.7, "mean_field_temperature_K": 17, "curie_weiss_temperature_K": -5.6, "model_keeps_the_order": true, "magnon_bandwidth_meV": 4.4, "fastest_magnon_speed_km_per_s": 1.3, "slowest_magnon_speed_km_per_s": 0.29, "mean_spins_with_what_they_induce_μB": {"Co": 3.0}, "chief_couplings": [{"pair": "Co–Co", "distance_Å": 4.38, "neighbours": 2, "spins": "opposed", "J_meV": -2.03}, {"pair": "Co–Co", "distance_Å": 5.47, "neighbours": 2, "spins": "parallel", "J_meV": 0.48}, {"pair": "Co–Co", "distance_Å": 5.72, "neighbours": 4, "spins": "half opposed", "J_meV": 0.43}, {"pair": "Co–Co", "distance_Å": 6.18, "neighbours": 2, "spins": "opposed", "J_meV": 0.18}, {"pair": "Co–Co", "distance_Å": 6.18, "neighbours": 2, "spins": "opposed", "J_meV": -0.04}, {"pair": "Co–Co", "distance_Å": 7.0, "neighbours": 2, "spins": "parallel", "J_meV": -0.16}]}, "ground_state": {"method": "r²SCAN+U", "program": "dft", "energy_above_hull_meV_per_atom": 0, "magnetic_order": "antiferromagnetic"}, "notes_on_the_results": {"notes": ["They are fitted to E = −Σ J e·e over pairs of unit vectors, so a positive J favours parallel spins. There are 7 couplings, out to 7.0 Å, which take in those of longer bonds. The fit misses the energies by 0.01 meV per spin, where those energies span 5.1 meV per spin.", "All of one atom's couplings add up to: Co +4.43 meV. In such a sum each counts as positive where it favours this order. In the model, parallel spins lie 2.9 meV per spin above this order, with the structure held.", "In the model this order is stable against every small turn, so no spiral, canting or other order lies lower.", "The remaining notes are on the crystal's structure and ground state.", "The crystal's relaxation began in space group P1 with 16 atoms in the primitive cell, and ended within 0.03 Å of the higher symmetry of space group Cc."]}, "run_times": {"this_property": ["r²SCAN+U single point, 15 runs (spin-polarised): from 11 s (16 atoms, 48 k-points) to 38 s (32 atoms, 24 k-points) on 16 vCPUs, summing to 6.0 min.", "UppASD, classical Heisenberg Monte Carlo temperature scan with the model's ground state and spin waves (4 spins and 28 couplings per cell, supercells of some thousands of spins): 31 s on 16 vCPUs (AMD EPYC).", "Together these used 1.7 vCPU-hours."]}}